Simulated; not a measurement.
{"formula": "Pt2Si", "space_group": "I4/mmm", "property": "relaxed structure and ground state", "method": {"name": "LDA", "program": "dft", "in_general": "The crystal is relaxed with density functional theory in a plane-wave PAW code, using LDA, the local density approximation, with spin. DFT starts from a learned potential's guess (PET-MAD or PET-OMat) where that lies near the starting structure, and from the starting structure too where the guess goes far. A few collinear magnetic orders are tried wherever a moment survives, and the relaxation keeps the starting symmetry unless such an order lowers it. All this is at 0 K, for perfectly ordered crystals, without zero-point energy, spin–orbit coupling, a Hubbard U or long-range dispersion forces.", "caveats": ["Its PAW files were made for PBE, and in tests two programs' LDA formation energies typically differed by 0.01 eV per atom, and by 0.02 in oxides."]}, "values": {"volume_Å3_per_atom": 15.01, "density_g_per_cm3": 15.42, "formation_energy_eV_per_atom": -0.756, "band_gap_eV": 0.0, "magnetic_order": "none"}, "structure": {"cell": {"a": 3.907, "c": 5.9}, "sites": [["Pt", "4d", 0, 0.5, 0.25], ["Si", "2a", 0, 0, 0]], "relaxed_in": "LDA", "starting_structure": "a measured one from the Crystallography Open Database", "before_relaxation": {"space_group": "I4/mmm", "cell": {"a": 3.948, "c": 5.963}, "sites": [["Pt", "4d", 0, 0.5, 0.25], ["Si", "2a", 0, 0, 0]]}}, "measured": ["Measured at an unlisted temperature: a = 3.948 Å and c = 5.963 Å (Zeitschrift für Metallkunde 69, 524, 1978; COD 1539010). The relaxed volume is 3.1% smaller."], "notes_on_the_results": {"notes": ["Relaxed Pt₂Si: space group I4/mmm, 3 atoms in the primitive cell, 15.01 Å³ per atom, 15.42 g/cm³", "Neighbours: Pt has 4 Si at 2.45 Å and 6 Pt (4 at 2.76 and 2 at 2.95 Å). Si has 8 Pt at 2.45 Å [cube]. The shortest Si–Si distance is 3.91 Å.", "Formation energy: −0.756 eV per atom, from fcc Pt (space group Fm-3m) and Si (space group Fd-3m).", "Magnetism: no moments. No lower state came from starting with parallel spins.", "Band gap (LDA): none, so it is a metal. The density of states at the Fermi level, averaged over about 0.1 eV, is 0.24 per eV per atom."]}, "run_times": {"this_calculation": ["LDA single point, 4 runs (3 atoms): from 2 s (200 k-points, spin-polarised) to 4 s (9×9×9 k-mesh, spin-polarised, light settings) on 4 vCPUs (AMD EPYC), summing to 12 s.", "LDA relaxation, 2 runs (3 atoms): 4 s (800 k-points, 7 steps) and 10 s (17×17×17 k-mesh, 8 steps) on 4 vCPUs (AMD EPYC).", "LDA single point with band energies (3 atoms, 10×10×10 k-mesh, bands at 424 k-points): 4 s on 4 vCPUs (AMD EPYC).", "Together these used 2.0 vCPU-minutes."]}}